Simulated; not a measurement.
{"material": "amorphous SiO₂/largely crystalline HfO₂ with an oxide layer of 50% Tl and 50% Y", "family": "dipole layers between amorphous silica and largely crystalline hafnia", "design": {"dopant": "Y", "codopant": "Tl", "share": 50}, "added_cations_1e14_per_cm2": {"Tl": 3.63, "Y": 3.63}, "method": "Learned potentials made this structure. NEP89 quenched the two films, and PET-MAD relaxed them, and then, with every mass set to 25 u, melted the middle of the stack at 5000 K, held it at 3200 K for 4.5 ps, cooled it to 1400 K in 9 ps and then to 100 K, and relaxed it. r²SCAN at 500 eV (PAW, Γ point, dipole correction) then relaxed it for up to 12 steps, towards 0.12 eV/Å. Atoms tagged 0 stayed where the potentials put them, and those tagged 2 moved as one body. The undoped stacks' and crystalline oxides' values were calculated beforehand in the DFT code, with the same PAW files. A threshold shift is the vacuum step of a blank, which is the same stack with a layer of HfO₂, less this stack's.", "check_against_measurements": "This method missed its check: for six elements, differences between mean shifts were 0.32 V off, where 0.25 was allowed and predicting no change gives 0.44. That supports a large change's direction, and not its size. The other quantities are unchecked. No measured shift was compared for Tl. Measured with Y alone, in other stacks: −0.14 V for 0.1 nm of its oxide, and −0.22 V for 0.7 nm (Zheng et al., IEEE Transactions on Electron Devices, 2022).", "limits": "There is no silicon channel, gate metal or fixed charge, and the layer was put at the interface by hand. The potentials have no explicit long-range electrostatics. PET-MAD's energies favour large dipoles more than r²SCAN's do, so it probably exaggerates differences between layers. The slab's free faces can set its gap. The melt's height is fixed by an assumed volume for each oxide, which the added thickness mostly repeats.", "note": "This is one small glass. Its step scatters from glass to glass by 0.6 to 1.2 V, depending on the layer, so only the mean of many is a prediction. A state's shares are as the DFT code divides it among the atoms, and another division would give other shares.", "zero_of_the_shifts": "The blank only adds HfO₂ to HfO₂, which should shift nothing, yet its vacuum step lies 0.26 ± 0.05 V from that of the stack with no layer, for an unknown cause. So the zero of these shifts is unsure by about that much, and those from the blank were mostly more negative than the measured ones.", "threshold_shift_of_all_cells_V": {"mean": -0.823, "standard_error": 0.08, "cells": 124, "mean_from_the_stack_with_no_layer": -0.56}, "r2SCAN": {"vacuum_step_hafnia_less_silica_eV": 1.159, "slab_gap_eV": 3.068, "highest_filled_state_shares": {"O": 0.95, "Si": 0.0, "Hf": 0.04, "Tl": 0.0, "Y": 0.0}, "lowest_empty_state_shares": {"O": 0.62, "Si": 0.21, "Hf": 0.0, "Tl": 0.17, "Y": 0.0}, "threshold_shift_V": -2.541, "largest_force_left_eV_per_angstrom": 0.095, "dopants": {"Tl": {"effective_coordination_number": 4.52, "oxygen_bond_angstrom": 2.728, "share_of_its_oxygens_on_Si": 0.85, "share_of_its_oxygens_on_Hf": 0.15}, "Y": {"effective_coordination_number": 5.39, "oxygen_bond_angstrom": 2.262, "share_of_its_oxygens_on_Si": 0.35, "share_of_its_oxygens_on_Hf": 0.7}}, "Si_O_Si_bridges": 44, "oxygens_on_one_Si": 8, "O_O_bonds": 0}, "structure_from_the_learned_potentials": {"cell_angstrom": [10.5, 10.5, 29.0], "elements": "O O O O O O O O Si O Si O O O Si O Si O O Si O Si O O Si Si Si O O O Si O O O Si O Si O O O Si O O O O O O O O Si Si Si Si O Si O O O O Si O O Si O Si O Si O O O Si Si Hf O O Hf Hf O O O O Hf O O O O O Hf O Hf O O O O Hf O O Hf O Hf O Hf O O O O O O Hf O O O O Hf Hf Hf O Hf O O Hf O O O Hf O Hf O O O Hf Hf O O Hf O Hf O O O Hf O Hf O Tl Y O Tl Tl O O O O Y O Y Y O O Tl", "tags": "0010101011011011001010000001111001010101011010001010001011110011101010112121222212122121111211212112121222112222121121221121221221221121111212111111111111111111", "positions_angstrom": [[5.346, 7.885, 5.575], [6.791, 5.822, 5.975], [8.49, 1.341, 14.7], [0.037, 2.566, 6.791], [6.458, 5.535, 12.525], [3.437, 4.273, 8.21], [0.354, 2.764, 13.641], [1.665, 0.792, 5.822], [2.091, 8.446, 13.538], [6.004, 0.712, 10.053], [1.586, 2.216, 6.585], [7.51, 4.685, 10.235], [8.291, 9.089, 13.135], [2.336, 8.826, 7.321], [7.118, 10.253, 9.447], [1.696, 3.542, 9.854], [7.77, 0.373, 6.423], [4.191, 5.452, 5.951], [5.799, 3.122, 11.402], [1.474, 7.513, 7.797], [6.076, 2.474, 14.488], [8.383, 5.905, 6.245], [7.542, 0.557, 8.019], [5.347, 9.317, 7.771], [9.937, 8.491, 6.035], [5.214, 8.133, 8.886], [2.143, 9.734, 5.96], [1.005, 4.697, 12.075], [3.035, 7.984, 14.78], [4.148, 7.962, 10.062], [8.35, 10.353, 12.175], [5.153, 6.782, 7.97], [8.458, 3.424, 8.11], [3.886, 0.466, 16.07], [2.932, 2.97, 9.024], [4.278, 0.932, 11.99], [5.375, 6.476, 6.373], [10.078, 2.705, 11.068], [8.534, 5.994, 7.87], [2.374, 7.652, 12.081], [9.028, 3.075, 6.612], [0.842, 0.283, 16.105], [9.999, 4.971, 9.733], [8.937, 9.77, 6.124], [2.468, 9.816, 10.65], [9.098, 7.178, 5.498], [3.725, 9.862, 5.519], [1.899, 6.135, 7.018], [8.384, 10.219, 10.506], [8.52, 4.809, 8.98], [6.941, 4.237, 11.761], [2.922, 4.879, 6.779], [5.168, 9.394, 6.142], [10.449, 7.977, 7.489], [0.187, 1.862, 12.331], [0.84, 8.941, 5.256], [6.63, 8.656, 9.584], [9.862, 0.488, 12.516], [7.176, 0.929, 12.502], [0.435, 4.061, 10.689], [6.382, 10.398, 5.709], [2.355, 1.893, 7.971], [2.618, 8.188, 10.571], [4.036, 2.226, 9.823], [5.143, 1.77, 10.898], [8.192, 1.866, 5.915], [2.792, 0.324, 11.936], [2.261, 3.598, 5.987], [1.673, 7.497, 9.427], [8.988, 4.465, 5.76], [1.434, 4.04, 13.597], [7.418, 2.046, 13.728], [3.781, 2.443, 23.319], [6.624, 7.676, 20.127], [2.492, 4.196, 23.689], [5.367, 7.663, 18.554], [1.115, 4.195, 22.219], [10.493, 9.445, 21.923], [7.773, 5.938, 21.729], [7.767, 9.44, 21.728], [2.61, 9.992, 13.287], [3.777, 9.443, 23.32], [3.869, 0.646, 19.673], [5.246, 5.944, 21.922], [4.931, 7.693, 23.74], [9.108, 4.184, 19.904], [2.519, 9.443, 21.737], [5.263, 4.22, 18.204], [9.144, 0.654, 19.675], [0.062, 4.129, 18.519], [3.89, 4.223, 19.749], [7.737, 7.692, 23.681], [6.652, 0.705, 20.004], [4.029, 2.558, 17.858], [1.114, 7.696, 22.221], [6.6, 9.273, 18.042], [2.486, 0.693, 23.691], [2.834, 9.428, 19.698], [1.546, 5.531, 17.986], [3.783, 5.943, 23.317], [1.372, 2.479, 18.116], [6.366, 4.194, 22.214], [3.936, 7.694, 20.037], [10.178, 7.696, 23.744], [4.933, 4.194, 23.742], [2.489, 7.696, 23.693], [0.54, 8.552, 13.921], [1.352, 4.186, 20.122], [9.026, 9.443, 23.312], [2.523, 5.947, 21.736], [10.495, 2.445, 21.923], [5.242, 9.445, 21.924], [3.93, 9.054, 17.857], [9.028, 2.444, 23.313], [2.471, 9.568, 16.37], [0.141, 0.777, 18.296], [4.929, 0.694, 23.744], [2.782, 2.425, 19.553], [7.736, 0.696, 23.677], [10.176, 0.694, 23.741], [0.098, 7.698, 18.256], [9.463, 9.418, 17.724], [7.739, 4.196, 23.69], [9.084, 7.755, 19.745], [6.359, 0.695, 22.212], [7.77, 2.452, 21.729], [7.991, 9.472, 19.52], [10.498, 5.946, 21.928], [10.18, 4.192, 23.743], [1.334, 0.77, 20.086], [1.112, 0.695, 22.219], [9.027, 5.942, 23.315], [2.887, 3.418, 13.779], [1.288, 7.759, 16.618], [6.362, 7.695, 22.211], [1.348, 7.616, 19.924], [2.749, 5.928, 19.622], [6.587, 2.607, 17.981], [1.508, 9.653, 18.232], [2.521, 2.441, 21.737], [8.01, 5.938, 19.588], [5.243, 2.445, 21.924], [7.901, 2.445, 19.525], [9.388, 2.496, 17.995], [0.185, 0.413, 9.284], [2.636, 6.052, 16.118], [6.597, 4.212, 20.026], [6.878, 5.003, 15.16], [5.891, 7.842, 12.744], [1.659, 1.445, 11.762], [4.026, 6.186, 17.998], [1.164, 5.185, 14.687], [4.623, 4.527, 16.179], [9.654, 10.06, 15.01], [7.924, 3.38, 12.81], [5.294, 0.667, 18.013], [4.104, 2.554, 15.346], [9.516, 5.921, 18.055], [6.588, 6.001, 18.103], [9.634, 6.505, 13.441]]}, "structure_after_r2SCAN": {"cell_angstrom": [10.5, 10.5, 29.0], "elements": "O O O O O O O O Si O Si O O O Si O Si O O Si O Si O O Si Si Si O O O Si O O O Si O Si O O O Si O O O O O O O O Si Si Si Si O Si O O O O Si O O Si O Si O Si O O O Si Si Hf O O Hf Hf O O O O Hf O O O O O Hf O Hf O O O O Hf O O Hf O Hf O Hf O O O O O O Hf O O O O Hf Hf Hf O Hf O O Hf O O O Hf O Hf O O O Hf Hf O O Hf O Hf O O O Hf O Hf O Tl Y O Tl Tl O O O O Y O Y Y O O Tl", "tags": "0010101011011011001010000001111001010101011010001010001011110011101010112121222212122121111211212112121222112222121121221121221221221121111212111111111111111111", "positions_angstrom": [[5.346, 7.885, 5.575], [6.791, 5.822, 5.975], [8.343, 1.255, 14.61], [0.037, 2.566, 6.791], [6.383, 5.517, 12.461], [3.437, 4.273, 8.21], [0.242, 2.835, 13.536], [1.665, 0.792, 5.822], [1.951, 8.456, 13.39], [5.905, 0.632, 10.001], [1.586, 2.216, 6.585], [7.53, 4.7, 10.232], [8.16, 9.086, 13.046], [2.336, 8.826, 7.321], [7.08, 10.234, 9.424], [1.697, 3.556, 9.838], [7.77, 0.373, 6.423], [4.191, 5.452, 5.951], [5.794, 3.109, 11.298], [1.474, 7.513, 7.797], [5.975, 2.532, 14.352], [8.383, 5.905, 6.245], [7.542, 0.557, 8.019], [5.347, 9.317, 7.771], [9.937, 8.491, 6.035], [5.214, 8.133, 8.886], [2.143, 9.734, 5.96], [0.866, 4.8, 11.974], [2.931, 8.047, 14.612], [4.141, 7.984, 10.042], [8.258, 10.378, 12.138], [5.153, 6.782, 7.97], [8.458, 3.424, 8.11], [3.676, 0.678, 15.784], [2.932, 2.97, 9.024], [4.204, 0.951, 11.975], [5.375, 6.476, 6.373], [10.031, 2.728, 10.962], [8.534, 5.994, 7.87], [2.353, 7.645, 11.993], [9.028, 3.075, 6.612], [0.654, 0.48, 15.778], [10.024, 4.993, 9.623], [8.937, 9.77, 6.124], [2.447, 9.843, 10.579], [9.098, 7.178, 5.498], [3.725, 9.862, 5.519], [1.899, 6.135, 7.018], [8.334, 10.24, 10.467], [8.52, 4.809, 8.98], [6.909, 4.223, 11.731], [2.922, 4.879, 6.779], [5.168, 9.394, 6.142], [10.449, 7.977, 7.489], [0.096, 1.891, 12.264], [0.84, 8.941, 5.256], [6.644, 8.623, 9.553], [9.759, 0.532, 12.413], [7.055, 0.941, 12.406], [0.402, 4.079, 10.613], [6.382, 10.398, 5.709], [2.355, 1.893, 7.971], [2.608, 8.217, 10.52], [4.021, 2.205, 9.806], [5.128, 1.734, 10.886], [8.192, 1.866, 5.915], [2.712, 0.359, 11.878], [2.261, 3.598, 5.987], [1.672, 7.486, 9.405], [8.988, 4.465, 5.76], [1.278, 4.137, 13.476], [7.322, 2.036, 13.661], [3.505, 2.671, 22.959], [6.382, 7.894, 19.767], [2.216, 4.424, 23.329], [5.116, 7.874, 18.216], [0.839, 4.423, 21.86], [10.217, 9.673, 21.563], [7.497, 6.166, 21.369], [7.491, 9.668, 21.368], [2.451, 10.019, 13.205], [3.501, 9.671, 22.96], [3.598, 0.863, 19.314], [4.97, 6.172, 21.562], [4.655, 7.921, 23.38], [8.85, 4.412, 19.546], [2.243, 9.671, 21.377], [5.016, 4.437, 17.939], [8.892, 0.835, 19.232], [-0.205, 4.366, 18.165], [3.623, 4.435, 19.448], [7.461, 7.92, 23.321], [6.406, 0.926, 19.641], [3.791, 2.798, 17.53], [0.838, 7.924, 21.861], [6.344, 9.477, 17.697], [2.21, 0.921, 23.331], [2.581, 9.632, 19.365], [1.243, 5.864, 17.695], [3.507, 6.171, 22.957], [1.135, 2.73, 17.728], [6.09, 4.422, 21.854], [3.698, 7.912, 19.709], [9.902, 7.924, 23.384], [4.657, 4.422, 23.382], [2.213, 7.924, 23.333], [0.383, 8.525, 13.629], [1.086, 4.407, 19.754], [8.75, 9.671, 22.952], [2.247, 6.175, 21.376], [10.219, 2.673, 21.563], [4.966, 9.673, 21.564], [3.679, 9.244, 17.53], [8.752, 2.672, 22.953], [2.276, 9.776, 16.072], [-0.068, 1.028, 17.91], [4.653, 0.922, 23.384], [2.514, 2.646, 19.215], [7.46, 0.924, 23.317], [9.9, 0.922, 23.381], [-0.117, 7.863, 17.912], [9.223, 9.56, 17.25], [7.463, 4.424, 23.33], [8.852, 7.988, 19.365], [6.083, 0.923, 21.852], [7.494, 2.68, 21.369], [7.724, 9.682, 19.179], [10.222, 6.174, 21.568], [9.904, 4.42, 23.383], [1.059, 1.031, 19.703], [0.836, 0.923, 21.859], [8.751, 6.17, 22.955], [2.756, 3.584, 13.561], [0.991, 8.006, 16.221], [6.086, 7.923, 21.851], [1.108, 7.849, 19.592], [2.494, 6.15, 19.32], [6.354, 2.83, 17.63], [1.252, 9.854, 17.898], [2.245, 2.669, 21.377], [7.76, 6.17, 19.236], [4.967, 2.673, 21.564], [7.665, 2.653, 19.166], [9.145, 2.732, 17.647], [0.103, 0.461, 9.312], [2.447, 6.226, 15.881], [6.34, 4.446, 19.658], [6.902, 4.967, 15.189], [5.752, 7.776, 12.842], [1.569, 1.465, 11.685], [3.781, 6.366, 17.705], [0.953, 5.254, 14.569], [4.498, 4.757, 15.875], [9.48, 9.925, 14.992], [7.893, 3.349, 12.745], [5.06, 0.877, 17.697], [3.978, 2.761, 15.122], [9.226, 6.133, 17.676], [6.347, 6.231, 17.743], [9.44, 6.537, 13.229]]}, "run_times": ["melt and quench of 2 cells with the learned potential PET-MAD, 64 runs (160 atoms): 2,143 to 5,660 s each on 4 vCPUs (AMD EPYC, Intel Xeon).", "r²SCAN relaxation, 124 runs (160 atoms): 97 to 1,588 s each on 16 vCPUs (AMD EPYC, Intel Xeon).", "HSE06 single point, 4 runs (160 atoms): 531 to 1,010 s each on 16 vCPUs (AMD EPYC, Intel Xeon)."]}